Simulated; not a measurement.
{"subject": "Segregation of W in place of Ir to the Σ3 (112)[1-10] symmetric tilt boundary of IrAl (CsCl type)", "series": ["Guests in place of Ir at the Σ3 (112)[1-10] symmetric tilt boundary of IrAl (CsCl type), in which the guest changes", "W in place of Ir at the grain boundaries of IrAl (CsCl type), in which the boundary changes"], "method": "Plane-wave PAW r²SCAN, at a cutoff of 570 eV, with no spin–orbit coupling, zero-point energy or entropy. The periodic cell has 160 sites and one guest for every 0.88 nm² of the boundary, 9.9 Å from its images. Its size is fixed, and its second boundary, whose atoms are held, is 12.4 Å away. The learned potential PET-MAD proposed forms at the boundary from 30 starts. r²SCAN relaxed 3 of those forms, mostly the likeliest to be lowest. The perfect crystal, in a cell of 128 sites, was searched likewise. Throughout, the perfect crystal included, the guest replaces one Ir atom. It may prefer another sort of site, which isn't compared here. A guest beside a vacancy wasn't tried, and a large one may lie lower there. Relaxations ran to 0.015 eV/Å, looser than the program's default, on 4 k-points with a Gaussian smearing of 0.25 eV. Each energy is a single point on 27 k-points, at a smearing of 0.15 eV, with a search for lower electronic states, extrapolated to no smearing. In those the program solves a few k-points and interpolates to the rest, which isn't its default, and the search's trials take a coarser mesh. The other cells' meshes are about as dense. The other methods are such single points on r²SCAN's lowest structures, scaled to their own volume of IrAl: PBEsol (330 eV, lengths × 0.9984) and RPBE (330 eV, lengths × 1.0128). Neighbours are an element's atoms up to 1.25 times as far as its nearest. A segregation energy is a form's energy less that of the guest's lowest form in the perfect crystal, so a negative one means that the boundary binds it. The perfect crystal's lowest form was also relaxed in r²SCAN in a cell of 432 sites. That changes its lowest energy by -0.12 eV in r²SCAN, and the segregation energies count from there. PBEsol and RPBE take r²SCAN's change. Whether the guest would dissolve or precipitate isn't tested.", "known_errors": "In our tests on 6 cases in conducting compounds, twice the area moved the lowest segregation energy by 0.03 eV on average (3% of the mean size, and at most 0.05 eV), and the change in the work of separation by 0.02 eV on average (2% of the mean size, and at most 0.03 eV). Harder searches on other potentials found a form over 0.05 eV lower, in the bulk or at the boundary, in 1 of 20 random cases, and on the faces in 1 of 20. The wider cells were of NiAl, RuAl and TiN, the searches were in those, ZrN and TaN, and neither had a silicide or an antisite. Perfect IrAl is barely stable against vacancies, and in r²SCAN slightly unstable. ", "lab_check": "Too few measurements could be compared to pass or fail our segregation energies in conducting compounds. Against the only one, a loosely measured free energy in NiAl, r²SCAN bound the guest too strongly, by 438% of the measured size.", "clean_boundary": {"method": "r²SCAN", "crystal": "CsCl type", "sigma": 3, "disorientation_deg": 60.0, "energy_J_m2": 0.603, "excess_volume_A": 0.17, "work_of_separation_J_m2": 4.16, "roomiest_hole_radius_A": 1.9, "roomiest_hole_radius_in_the_bulk_A": 1.67, "repeat_in_coincidence_cells": 1, "found_by": "A search of 1,282 trials on interatomic potentials, ranked by the learned PET-MAD, varied the grains' slide, the boundary's number of atoms and its repeat, at the crystal's composition. r²SCAN relaxed the lowest candidates, and this is the lowest of those that ended soundly, or the simplest that ties with it."}, "in_the_perfect_crystal": [{"form": "in place of Ir", "r²SCAN": {"site_without_the_guest": {"neighbours": "8 Al at a mean 2.59 Å and 6 Ir at a mean 2.99 Å", "Voronoi_volume_A3": 13.4}, "guest_to_neighbours_A": {"Al": [2.57, 2.57, 2.57, 2.57, 2.57, 2.57, 2.57, 2.57], "Ir": [3.04, 3.04, 3.04, 3.04, 3.05, 3.05]}, "guest_Voronoi_volume_A3": 13.3, "largest_move_of_the_host_A": 0.05, "guest_Bader_charge_e": -2.23, "guest_Hirshfeld_moment_muB": 0.0}, "PBEsol": {"guest_Hirshfeld_moment_muB": 0.0}, "RPBE": {"guest_Hirshfeld_moment_muB": 0.0}}], "at_the_boundary": [{"form": "in place of Ir, on the plane (the roomiest site)", "such_places_per_nm2": 4.56, "r²SCAN": {"site_without_the_guest": {"neighbours": "8 Al at a mean 2.63 Å and 6 Ir at a mean 3.05 Å", "Voronoi_volume_A3": 14.2}, "guest_to_neighbours_A": {"Al": [2.57, 2.62, 2.64, 2.64, 2.68, 2.68, 2.68, 2.68], "Ir": [2.99, 2.99, 2.99, 2.99, 3.14, 3.14]}, "guest_Voronoi_volume_A3": 14.3, "largest_move_of_the_host_A": 0.07, "guest_Bader_charge_e": -2.18, "guest_Hirshfeld_moment_muB": 0.0, "segregation_energy_eV": -0.13}, "PBEsol": {"guest_Hirshfeld_moment_muB": 0.0}, "RPBE": {"guest_Hirshfeld_moment_muB": 0.0}}, {"form": "in place of Ir, 1.4 Å from the plane", "such_places_per_nm2": 9.11, "r²SCAN": {"site_without_the_guest": {"neighbours": "7 Al at a mean 2.59 Å and 6 Ir at a mean 2.95 Å", "Voronoi_volume_A3": 13.9}, "guest_to_neighbours_A": {"Al": [2.59, 2.6, 2.61, 2.62, 2.64, 2.64, 2.64], "Ir": [2.61, 3.02, 3.02, 3.09, 3.09, 3.12]}, "guest_Voronoi_volume_A3": 14.2, "largest_move_of_the_host_A": 0.08, "guest_Bader_charge_e": -1.56, "guest_Hirshfeld_moment_muB": 0.0, "segregation_energy_eV": 0.35}}, {"form": "in place of Ir, 2.5 Å from the plane (the tightest site)", "such_places_per_nm2": 9.11, "r²SCAN": {"site_without_the_guest": {"neighbours": "8 Al at a mean 2.60 Å and 6 Ir at a mean 3.00 Å", "Voronoi_volume_A3": 13.5}, "guest_to_neighbours_A": {"Al": [2.57, 2.57, 2.59, 2.59, 2.59, 2.59, 2.59, 2.6], "Ir": [3.02, 3.02, 3.06, 3.07, 3.07, 3.13]}, "guest_Voronoi_volume_A3": 13.5, "largest_move_of_the_host_A": 0.07, "guest_Bader_charge_e": -2.08, "guest_Hirshfeld_moment_muB": 0.0, "segregation_energy_eV": 0.4}}], "lowest_form": {"segregation_energy_eV": {"r²SCAN": -0.13, "PBEsol": -0.14, "RPBE": -0.12}, "agreement": "The methods agree on the sign. In r²SCAN, PBEsol and RPBE the boundary binds the guest. They span 0.02 eV, or 14% of the largest."}, "cohesion": {"method": "The cell is parted at a cut whose work is within 3% of the least that was found for the clean boundary, by 13 Å of vacuum, with a dipole correction, and relaxed. The change in the work of separation is the guest's energy on the faces less that in its lowest form at the boundary (Rice and Wang's measure), so a positive one strengthens it and a negative one embrittles it. This is ideal brittle parting, with no plasticity, and it matters only as far as the guest gathers there. r²SCAN relaxed 4 of the potential's forms on the faces.", "lab_check": "Too few measurements could be compared to pass or fail our changes to cohesion in conducting compounds. r²SCAN had the right sign for 0 of 2 guests that mechanical tests find to strengthen NiAl's boundaries, or for 2 of 2 with the guest left where the cut finds it. No other compound was checked.", "with_the_guest_in_its_lowest_form_on_or_just_under_either_face": {"form": "in place of Ir, 0.9 Å beneath the outermost plane of a face that ends in Al and Ir, though open to the vacuum", "r²SCAN": {"site_without_the_guest": {"neighbours": "7 Al at a mean 2.59 Å and 5 Ir at a mean 2.98 Å", "Voronoi_volume_A3": 15.8}, "guest_off_that_site_A": 0.37, "guest_to_neighbours_A": {"Ir": [2.52, 2.53, 3.08], "Al": [2.58, 2.75, 2.75, 2.76, 2.8, 2.8, 2.8]}, "largest_move_of_the_host_A": 0.23, "guest_Bader_charge_e": -0.23, "guest_Hirshfeld_moment_muB": 0.0, "change_in_work_function_eV": 0.06, "segregation_energy_eV": 0.3}, "PBEsol": {"guest_Hirshfeld_moment_muB": 0.0}, "RPBE": {"guest_Hirshfeld_moment_muB": 0.0}, "change_in_work_of_separation_eV_per_guest": {"r²SCAN": 0.44, "PBEsol": 0.4, "RPBE": 0.43}, "at_this_coverage": {"r²SCAN": {"J_m2": 0.08, "percent_of_the_clean_work": 1.9}}, "agreement": "The methods agree on the sign. In r²SCAN, PBEsol and RPBE it raises the work of separation of the boundary. They span 0.04 eV, or 9% of the largest."}, "with_the_guest_left_where_that_cut_finds_it": {"form": "0.9 Å beyond the outermost plane of a face that ends in Al and Ir, with one Ir site left empty on the other face", "r²SCAN": {"site_without_the_guest": {"neighbours": "5 Al at a mean 2.51 Å and 3 Ir at a mean 2.92 Å"}, "guest_to_neighbours_A": {"Al": [2.47, 2.76, 2.77], "Ir": [2.51, 2.51, 2.63]}, "largest_move_of_the_host_A": 0.47, "guest_Bader_charge_e": 0.35, "guest_Hirshfeld_moment_muB": 1.03, "change_in_work_function_eV": -0.06, "segregation_energy_eV": 0.69}, "PBEsol": {"guest_Hirshfeld_moment_muB": 0.82}, "RPBE": {"guest_Hirshfeld_moment_muB": 0.94}, "change_in_work_of_separation_eV_per_guest": {"r²SCAN": 0.82, "PBEsol": 1.0, "RPBE": 0.96}, "at_this_coverage": {"r²SCAN": {"J_m2": 0.15, "percent_of_the_clean_work": 3.6}}, "agreement": "The methods agree on the sign. In r²SCAN, PBEsol and RPBE it raises the work of this parting, which isn't the easiest. They span 0.18 eV, or 18% of the largest."}}, "structure": {"about": "The lowest form at the boundary, relaxed in r²SCAN, in Å, from the guest outwards. The boundary is normal to z.", "cell": [[8.467, 5.185, 0.0], [-8.467, 5.185, 0.0], [0.0, 0.0, 24.784]], "atoms": "W 0.00 0.00 0.00; Al 0.00 -2.57 0.00; Al 0.00 2.62 0.00; Al 0.00 -0.73 -2.54; Al 0.00 -0.73 2.54; Al -2.12 0.98 -1.31; Al -2.12 0.97 1.31; Al 2.13 0.98 -1.31; Al 2.13 0.98 1.31; Ir -2.10 -1.61 -1.39; Ir -2.10 -1.61 1.39; Ir 2.10 -1.61 -1.39; Ir 2.10 -1.61 1.39; Ir 0.00 1.86 -2.53; Ir 0.00 1.86 2.53; Ir 0.00 -3.35 -2.55; Ir 0.00 -3.36 2.55; Ir 4.29 0.08 0.00; Ir -4.30 0.08 0.00; Ir -2.12 0.12 -3.79; Ir -2.12 0.12 3.79; Ir 2.12 0.12 -3.79; Ir 2.12 0.12 3.79; Ir -2.12 3.59 1.36; Ir -2.12 3.59 -1.36; Ir 2.12 3.59 -1.36; Ir 2.13 3.59 1.37; Al -4.19 -2.50 0.00; Al 4.20 -2.50 0.00; Al -4.22 -0.75 -2.49; Al -4.22 -0.75 2.49; Al 4.23 -0.75 -2.49; Al 4.23 -0.75 2.49; Al -2.12 -2.47 -3.74; Al -2.12 -2.47 3.75; Al 2.13 -2.47 -3.74; Al 2.13 -2.48 3.75; Al 0.00 1.00 -4.96; Al 0.00 1.00 4.96; Al -2.11 2.71 -3.74; Al -2.11 2.71 3.74; Al 2.11 2.71 -3.74; Al 2.11 2.71 3.74; Al 0.00 4.44 -2.50; Al 0.00 4.44 2.50; Ir -0.01 -5.12 0.00; Ir 0.00 -1.60 -4.99; Ir 0.00 -1.60 4.99; Ir -4.21 1.84 -2.52; Ir -4.21 1.84 2.52; Ir 4.22 1.84 -2.52; Ir 4.22 1.84 2.52; Ir 0.00 3.59 -4.99; Ir 0.00 3.59 4.99; Al 0.00 -4.19 -4.97; Al 0.00 -4.19 4.97; Al -6.35 0.98 1.34; Al -6.35 0.98 -1.34; Al 6.35 0.98 -1.34; Al 6.36 0.98 1.34; Al -2.11 -0.73 -6.20; Al -2.11 -0.73 6.20; Al 2.12 -0.73 -6.20; Al 2.12 -0.73 6.20; Al -4.23 1.00 -4.96; Al -4.23 1.00 4.96; Al 4.23 1.00 -4.96; Al 4.24 1.00 4.96; Ir -4.23 -1.60 -4.98; Ir -4.23 -1.60 4.98; Ir 4.24 -1.60 -4.98; Ir 4.24 -1.60 4.98; Ir -2.11 1.86 -6.20; Ir -2.11 1.86 6.20; Ir 2.12 1.86 -6.20; Ir 2.12 1.86 6.20; Ir -2.12 -3.32 -6.20; Ir 2.12 -3.32 -6.20; Ir -2.12 -3.32 6.20; Ir 2.12 -3.32 6.20; Ir -6.34 0.12 -3.78; Ir -6.34 0.12 3.79; Ir 6.35 0.12 -3.78; Ir 6.35 0.12 3.79; Ir 0.00 0.14 -7.42; Ir 0.00 0.14 7.42; Al 0.00 -2.46 -7.43; Al 0.00 -2.46 7.43; Al 0.00 2.73 -7.43; Al 0.00 2.73 7.43; Ir -4.23 0.14 -7.42; Ir -4.23 0.14 7.42; Ir 4.24 0.14 -7.42; Ir 4.24 0.14 7.42; Al -4.23 -2.46 -7.42; Al -4.23 -2.46 7.43; Al 4.24 -2.46 -7.43; Al 4.24 -2.46 7.43; Al -6.35 -0.73 -6.20; Al -6.35 -0.73 6.20; Al 6.35 -0.73 -6.20; Al 6.35 -0.73 6.20; Al -2.11 1.01 -8.65; Al 2.12 1.01 -8.65; Al -2.11 1.01 8.65; Al 2.12 1.01 8.65; Ir 0.00 -5.05 -7.42; Ir 0.00 -5.05 7.42; Ir -2.12 -1.59 -8.62; Ir 2.12 -1.59 -8.62; Ir -2.11 -1.59 8.62; Ir 2.12 -1.59 8.62; Ir -2.11 3.60 -8.62; Ir 2.12 3.60 -8.62; Ir -2.11 3.60 8.62; Ir 2.12 3.60 8.62; Al 0.00 -0.72 -9.90; Al 0.00 -0.72 9.90; Ir 0.00 1.88 -9.87; Ir 0.00 1.88 9.87; Ir 0.00 -3.31 -9.87; Ir 0.00 -3.31 9.87; Al -6.35 1.01 -8.65; Al -6.35 1.01 8.65; Al 6.35 1.01 -8.65; Al 6.35 1.01 8.65; Al -4.23 -0.72 -9.90; Al -4.23 -0.72 9.90; Al 4.24 -0.72 -9.90; Al 4.24 -0.72 9.90; Al 0.00 4.46 -9.90; Al 0.00 4.46 9.90; Ir -4.23 1.88 -9.87; Ir -4.23 1.88 9.87; Ir 4.23 1.88 -9.87; Ir 4.24 1.88 9.87; Ir -2.11 0.16 -11.02; Ir 2.12 0.16 -11.02; Ir -2.11 0.16 11.03; Ir 2.12 0.16 11.03; Al -2.11 -2.42 -11.06; Al -2.11 -2.42 11.06; Al 2.12 -2.42 -11.06; Al 2.12 -2.42 11.06; Al -2.11 2.76 -11.06; Al -2.11 2.76 11.06; Al 2.12 2.76 -11.06; Al 2.12 2.76 11.06; Al 0.00 1.05 -12.39; Ir 0.00 -1.54 -12.39; Ir -6.35 0.16 -11.02; Ir -6.35 0.16 11.03; Ir 6.35 0.16 -11.02; Ir 6.35 0.16 11.03; Ir 0.00 3.64 -12.39; Al 0.00 -4.13 -12.39; Al -4.23 1.05 -12.39; Al 4.24 1.05 -12.39; Ir -4.23 -1.54 -12.39; Ir 4.24 -1.54 -12.39"}, "run_times": ["relaxations with the learned potential PET-MAD, which propose the guest's sites, 3 runs (128 to 160 atoms): 45 to 146 s each on 16 vCPUs (AMD EPYC, Intel Xeon).", "r²SCAN relaxation, 8 runs (128 to 160 atoms): 139 to 763 s each on 8 vCPUs (AMD EPYC, Intel Xeon).", "r²SCAN single point, with a search for lower electronic states, in the DFT code (128 atoms): 34 s on one H200.", "r²SCAN single point, with a search for lower electronic states, in the DFT code, 5 runs (128 to 160 atoms): 253 to 796 s each on 16 vCPUs (AMD EPYC, Intel Xeon).", "PBEsol stresses of the perfect crystal, for its lattice, in the DFT code (2 atoms): 8 s on 16 vCPUs (AMD EPYC).", "PBEsol single point, with a search for lower electronic states, in the DFT code, 2 runs (128 to 160 atoms): 90 to 426 s each on 16 vCPUs (AMD EPYC, Intel Xeon).", "PBEsol single point, with a search for lower electronic states, in the DFT code, 3 runs (128 to 160 atoms): 16 to 24 s each on one H200.", "RPBE stresses of the perfect crystal, for its lattice, in the DFT code (2 atoms): 8 s on 16 vCPUs (AMD EPYC).", "RPBE single point, with a search for lower electronic states, in the DFT code, 2 runs (128 to 160 atoms): 205 to 279 s each on 16 vCPUs (Intel Xeon).", "RPBE single point, with a search for lower electronic states, in the DFT code, 3 runs (128 to 160 atoms): 19 to 29 s each on one H200.", "r²SCAN single point, with a search for lower electronic states, in the DFT code, 8 runs (128 to 432 atoms): 49 to 108 s each on one H100.", "r²SCAN relaxation (160 atoms): 16 s on one H200.", "r²SCAN relaxation, 4 runs (160 atoms): 525 to 929 s each on 16 vCPUs (AMD EPYC, AMD EPYC 9755, Intel Xeon).", "r²SCAN relaxation, 4 runs (160 to 432 atoms): 15 to 29 s each on one H100.", "PBEsol single point, with a search for lower electronic states, in the DFT code, 2 runs (160 atoms): 23 s each on one H100.", "RPBE single point, with a search for lower electronic states, in the DFT code, 2 runs (160 atoms): 25 to 26 s each on one H100."]}